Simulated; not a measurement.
{"formula": "BaSrLaWO6", "space_group": "P222", "property": "altermagnetism and spin splitting", "method": {"name": "r²SCAN+U (U = 3 eV on W)", "program": "dft", "known_error": "Its classing of a given order agreed with a second analysis for all 137 antiferromagnets in our tests, and r²SCAN overstated the largest splitting by 40% in the one metal that we set against photoemission (Yang et al., arXiv:2405.12575)."}, "notes": ["These values belong to the calculated collinear order, which may well not be the real one, and another order would have others.", "The remaining notes are on the crystal's structure and ground state.", "The gap in r²SCAN+U may be too narrow, but a U on Mo or W can also open a gap in a crystal that is really a metal.", "The magnetic orders were compared without spin–orbit coupling, which is strong on W, and can change which is lowest.", "r²SCAN+U can choose the wrong magnetic order, or give one to a crystal that really has none.", "A U can give moments to a compound with one d electron that really has none, as it does the metal SrVO₃, and VO₂, whose ions really pair."], "caution": "Some of these results are doubtful; see the notes after them.", "values": {"is_altermagnet": true, "largest_spin_moment_within_a_sphere_μB": 0.42, "wave_type": "d", "mean_splitting_in_the_top_1_eV_of_filled_states_eV": 0.011, "mean_splitting_in_the_bottom_1_eV_of_empty_states_eV": 0.012, "largest_splitting_in_those_filled_states_eV": 0.041, "is_clearly_below_other_sorts_of_order": false, "best_other_order_less_best_altermagnet_meV_per_magnetic_atom": -0.1}, "structure": {"cell": {"a": 8.427, "b": 8.542, "c": 8.667}, "sites": [["Ba", "1a", 0, 0, 0], ["Ba", "1b", 0.5, 0, 0], ["Ba", "1c", 0, 0.5, 0], ["Ba", "1h", 0.5, 0.5, 0.5], ["Sr", "1d", 0, 0, 0.5], ["Sr", "1e", 0.5, 0.5, 0], ["Sr", "1f", 0.5, 0, 0.5], ["Sr", "1g", 0, 0.5, 0.5], ["La", "4u", 0.251, 0.2505, 0.2516], ["W", "4u", 0.2495, 0.2517, 0.7461], ["O", "4u", 0.0273, 0.302, 0.7625], ["O", "4u", 0.2246, 0.2859, 0.5171], ["O", "4u", 0.2008, 0.0211, 0.7206], ["O", "4u", 0.2669, 0.2253, 0.9775], ["O", "4u", 0.3041, 0.4782, 0.7773], ["O", "4u", 0.4708, 0.1965, 0.7187]], "relaxed_in": "r²SCAN+U (U = 3 eV on W)", "starting_structure": "a calculated one from the Materials Project"}, "ground_state": {"method": "r²SCAN+U", "program": "dft", "energy_above_hull_meV_per_atom": 88, "magnetic_order": "antiferromagnetic", "kind_of_order_is_decided_in_this_method": false}, "notes_on_the_results": {"notes": ["In the calculated order, spins are opposed in 5/7 of the W–W pairs at 6.00 Å and in all at 6.06 Å. The real crystal's pattern can be another.", "It is an altermagnet, of d-wave type. No translation or inversion takes one spin's atoms to the other's, but a twofold rotation does. So the two spins' bands are split, with a sign that changes across two surfaces through Γ. Of the orders that were searched, the best that isn't an altermagnet lies within 0.5 meV per W of it, which is too close to rank. That compares the best order of each sort on the structure and k-points of the search's rougher runs, and so leaves out what each gains by relaxing. The two oppose about the same shares of the near pairs of spins, so a list of orders by those shares may show them as one. An order that alternates from cell to cell is no altermagnet. For each of the 7 distinct ways to double the cell, the one that is most like this order was also run, with no atom moved from this order's own relaxed structure. The lowest of those, which alternates across the (100) planes, lies within 0.5 meV per W of it, which is too close to rank. The energy that is given for the best other order counts the lowest of the doubled cells too.", "The splittings leave out spin–orbit coupling, and are between each band and the same band of the other spin at its k-point. A mean splitting is over a mesh of 251 k-points that is skewed to keep off the planes where symmetry allows no splitting. The largest splitting found in the top 1 eV of the filled states is 0.041 eV, between −0.12 and −0.07 eV from the valence top, at a point near k = (0.33, 0.5, 0.33). Bands are paired in order of energy, which understates a splitting where they cross. Here k is in the reciprocal axes of the conventional cell. Spin–orbit coupling can quench or turn the moments of W, so the real order is unsure.", "The remaining notes are on the crystal's structure and ground state.", "Started from a learned potential's guess instead, DFT relaxes the crystal into another form, with space group P1 and 15.58 Å³ per atom, which is 9 meV per atom lower.", "Another structure of this formula, one from the Materials Project in space group P-1, lies 11 meV per atom below the crystal.", "The lowest calculated mixture of competing phases rests on the fitted energy of W, with which that metal's compounds are usually off by 0.1 eV for each of its atoms, and seldom by over 0.3. Alloys and other metal-rich compounds of W are left out in r²SCAN+U, and one of them might lower the mixture."]}, "run_times": {"this_property": ["r²SCAN+U single point with band energies (40 atoms, 72 k-points, bands at 125 k-points, spin-polarised): 4.7 min on 16 vCPUs (Intel Xeon).", "r²SCAN+U single point, 8 runs (spin-polarised): from 26 s (40 atoms, 32 k-points) to 3.4 min (80 atoms, 16 k-points) on 16 vCPUs, summing to 13 min.", "Together these used 4.7 vCPU-hours."]}}